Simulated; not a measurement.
{"fragment": "CH3CH2C", "formula": "C3H5", "face": "Ir(111)", "about": "Part of a network of reactions for the thermal atomic layer deposition of Ir on itself. The slab was cut from the crystal at rev-vdW-DF2's lattice (a = 3.859 Å), and is 11.1 Å thick, with its lowest 67% of atoms held. In rev-vdW-DF2's tests of this slab with Cl, CO and an adatom, a finer k-mesh than the energies' moved an energy of adsorption by up to 0.02 eV (1.0%), a wider cell (where the site was the same) by 0.05 eV (2.3%), and more held layers by 0.06 eV (2.9%), where the percentages are of those energies' mean size.", "method": "Plane-wave PAW DFT. rev-vdW-DF2 made the structures and vibrations, from starts that learned potentials proposed, and r²SCAN+rVV10, optB88-vdW and RPBE are single points on those structures. optB88-vdW is close kin to rev-vdW-DF2, so their agreement shows little, and RPBE has no dispersion, so it binds large fragments too weakly. A star marks what is adsorbed. Each fragment is alone in its cell on a clean face, where a film that grows is crowded and rough. Energies are electronic, with no zero-point energy unless they say so. The slab is Ir96, with its lowest 64 atoms held, in a cell of 1.03 nm² by 30 Å, with a dipole correction. Its k-mesh is 2×2 shifted for structures and 3×3 shifted for energies, which are extrapolated from a Gaussian smearing of 0.2 eV. Each energy had a search for lower electronic states. rev-vdW-DF2's also tested for a magnet, and the other methods have spin only where it found one. Free molecules and solids were relaxed in rev-vdW-DF2 too, in cells and meshes of their own, and each method has one cutoff for them and the slab. Atoms count as bonded within 1.22 times the sum of their covalent radii plus 0.1 Å, and hollows of different stacking aren't told apart. Wavenumbers are with the slab held still, so by the reduced mass the stretch of a bond to one of its atoms is too low, by up to about half where that atom is much the lighter.", "search": "The learned potential PET-MAD relaxed 48 starts, which were made by docking it at random sites. It then tried 32 changes to the lowest. Another learned potential relaxed 96 more starts. DFT relaxed 3 of the proposed structures.", "known_errors": ["Against 9 binding energies of H, O and small molecules on Ru, Rh and Ir, derived from measurements, the mean absolute error was 0.33 eV (29% of the mean size) in rev-vdW-DF2, 0.49 (43%) in r²SCAN+rVV10, 0.33 (29%) in optB88-vdW and 0.29 (25%) in RPBE. In rev-vdW-DF2, all of them were too strong. RPBE's error is mostly that of NH₃ and two alkanes, which it binds too weakly or not at all. In rev-vdW-DF2, 7 differences between them of over 0.2 eV (0.61 on average) were 25% off, and 100% had the right sign. So rev-vdW-DF2 missed our pass mark (0.2 eV and 25%, with differences under 50% off and 85% right in sign). Trends between faces are barely tested. No measured case had a halogen, a precursor or a large ligand, or was on Mo or a compound.", "A random 75 early fragments were searched again, about three times as hard and from another seed. In rev-vdW-DF2 that found a state over 0.1 eV lower (3% of a mean formation energy) in 6 of them, by at most 0.8 eV. The larger ones among them had had about 50 to 65 starts on PET-MAD, where later ones have 112."], "first_starts_that_became_something_else_on_PET-MAD": {"CH3CHCH*": 1}, "formation_energy_eV": {"reaction": "3 CH4(g) → CH3CH2C* + 3.5 H2(g)", "rev-vdW-DF2": 1.17, "r²SCAN+rVV10": 1.29, "optB88-vdW": 1.22, "RPBE": 2.17, "range": "1.00 eV, 68% of their mean size (0.12 eV without RPBE)", "signs": "agree"}, "in_rev-vdW-DF2": {"bonded": "C to 3 Ir", "bonds_to_the_slab_Å": {"C1–Ir(s)": [2.03, 2.03, 2.04]}, "own_bonds_Å": {"C1–C2": 1.5, "C2–H3": 1.1, "C2–H4": 1.1, "C2–C5": 1.53, "C5–H6": 1.1, "C5–H7": 1.1, "C5–H8": 1.1}, "bader_charge_e": -0.21, "bader_charges_e": {"C1": -0.38, "C2": 0.06, "H3": 0.03, "H4": 0.03, "C5": 0.03, "H6": 0.01, "H7": 0.0, "H8": 0.01}, "work_function_eV": {"clean": 5.75, "with_it": 5.22}, "d_band_centre_of_the_bonded_atoms_when_clean_eV": -2.13, "largest_move_of_a_slab_atom_Å": 0.1, "wavenumbers_cm-1": "52 98 142 239 244 399 433 547 753 918 1023 1028 1086 1223 1262 1353 1396 1435 1445 2909 2944 2945 3012 3022", "poses_and_their_eV_above_it_on_the_structures_mesh": [["C to 3 Ir", 0.0], ["C to 3 Ir", 0.1]], "structure_Å": "C1 0.00 0.00 1.30; C2 -0.01 -0.01 2.80; H3 -0.96 0.45 3.13; H4 -0.04 -1.06 3.13; C5 1.18 0.72 3.44; H6 1.20 1.77 3.14; H7 1.11 0.67 4.53; H8 2.13 0.25 3.13; Ir(s) -1.42 -0.80 0.08; Ir(s) -0.02 1.62 0.08; Ir(s) 1.40 -0.81 0.08"}, "run_times": ["a search for a fragment's poses with the learned potential PET-MAD (104 atoms): 253 s on 16 vCPUs (AMD EPYC).", "relaxations with a learned potential, and not DFT (104 atoms): 19 s on one shared H100.", "rev-vdW-DF2 relaxation of a slab, 4 runs (96 to 104 atoms): 58 to 255 s each on 16 vCPUs (AMD EPYC).", "rev-vdW-DF2 single point on a slab, with a search for lower electronic states, 3 runs (96 to 104 atoms): 37 to 659 s each on 16 vCPUs (AMD EPYC).", "r²SCAN+rVV10 single point on a slab, with a search for lower electronic states, 2 runs (96 to 104 atoms): 271 to 276 s each on 16 vCPUs (AMD EPYC).", "optB88-vdW single point on a slab, with a search for lower electronic states, 2 runs (96 to 104 atoms): 70 to 83 s each on 16 vCPUs (AMD EPYC).", "RPBE single point on a slab, with a search for lower electronic states, 2 runs (96 to 104 atoms): 52 to 67 s each on 16 vCPUs (AMD EPYC).", "rev-vdW-DF2 force constants of an adsorbate by finite differences in the DFT code, 2 runs (104 atoms): 510 to 784 s each on 16 vCPUs (AMD EPYC)."]}